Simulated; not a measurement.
{"formula": "C7H9N3O", "space_group": "P2_1/c", "property": "relaxed structure and formation energy", "method": {"name": "r²SCAN+rVV10", "program": "dft", "known_error": "On molecular and organic crystals with hydrogen in our tests, none with a Hubbard U, it put 14 formation energies 0.1 eV per atom below their measured enthalpies, and made volumes 5% too small, on average. Its competing phases and elements may have used any of our builds. Put on one zero, their energies agreed within 0.13 meV per atom in nine of ten, but about one magnetic run in fifty ended in another state."}, "notes": ["The hull is built from a list of measured and predicted phases of these elements, in the same method. Most of those were relaxed by a learned potential and then loosely by DFT, which in a few left the potential's cell as it was.", "The formation energy leaves out zero-point energy, which matters with so much hydrogen, and in our tests those of compounds rich in N–H bonds lay 0.06 to 0.19 eV per atom below their measured enthalpies.", "The cohesive energy is relative to free atoms, and not to free molecules.", "An organic compound can lie far above the hull and still keep, since its bonds change only over high barriers.", "The groups are judged by their atoms' distances, and leave out bonds to metals.", "A label such as C1 counts that element's sites, in the structure's order.", "The formation energy is relative to graphite, H₂ molecules, O₂ molecules and N₂ molecules.", "Our list of phases has no other structure of this formula, so none was compared.", "In a crystal of molecules, the gap in r²SCAN+rVV10 was typically 35 to 45% narrower than by G₀W₀ in our tests."], "values": {"formation_energy_eV_per_atom": -0.169, "energy_above_hull_meV_per_atom": 178, "cohesive_energy_eV_per_atom": 4.78, "band_gap_eV": 3.81, "gap_is_direct": true, "least_direct_gap_eV": 3.81, "density_g_per_cm3": 1.39, "volume_Å3_per_atom": 9.04, "magnetic_order": "none", "covalent_groups_of_non_metals_per_formula_unit": {"C7H9N3O": 1}, "dimensions_of_bonding": 0, "is_polar": false, "nearest_neighbours_Å": {"H–N": 1.01, "C–H": 1.08, "C–O": 1.25, "C–C": 1.39}, "neighbours": {"C1, C2, C3, C4 and C5": "1 H at 1.08 to 1.09 Å and 2 C at 1.39 to 1.40 Å (C–C–C 119 to 121°)", "C6": "2 C at 1.40 Å and 1 N at 1.41 Å", "C7": "1 O at 1.25 Å and 2 N at 1.34 and 1.35 Å", "H1, H2, H3, H4 and H5": "1 C at 1.08 to 1.09 Å", "H6": "1 N at 1.01 Å, facing 1 N at 2.66 Å (N–H···N 114°)", "H7, H8 and H9": "1 N at 1.01 to 1.02 Å, facing 1 O at 1.88 to 1.93 Å (N–H···O 137 to 172°)", "O": "1 C at 1.25 Å", "N1 and N2": "1 H at 1.01 to 1.02 Å, 1 N at 1.39 Å and 1 C at 1.35 to 1.41 Å (N–N–C 115 to 122°)", "N3": "2 H at 1.01 and 1.02 Å (117° apart) and 1 C at 1.34 Å"}, "lowest_mixture_of_other_formulas": [{"formula": "NH3", "space_group": "P2_13", "share_of_atoms": 0.4, "formation_energy_eV_per_atom": -0.365, "structure_is_from": "the Materials Project"}, {"formula": "C", "share_of_atoms": 0.325}, {"formula": "NH4CH2O2N", "space_group": "Ibam", "share_of_atoms": 0.275, "formation_energy_eV_per_atom": -0.731, "structure_is_from": "the Materials Project"}], "energy_above_that_mixture_meV_per_atom": 178}, "structure": {"cell": {"a": 15.521, "b": 5.023, "c": 9.279, "beta": 88.91}, "sites": [["C", "4e", 0.0758, 0.0274, 0.3095], ["C", "4e", 0.1026, 0.6484, 0.9154], ["C", "4e", 0.1369, 0.1798, 0.2349], ["C", "4e", 0.1894, 0.6727, 0.9478], ["C", "4e", 0.2237, 0.1572, 0.2657], ["C", "4e", 0.2502, 0.5194, 0.8726], ["C", "4e", 0.4136, 0.7297, 0.5864], ["H", "4e", 0.0081, 0.0458, 0.2846], ["H", "4e", 0.0558, 0.7691, 0.9743], ["H", "4e", 0.1175, 0.1841, 0.6508], ["H", "4e", 0.2094, 0.6896, 0.5305], ["H", "4e", 0.2711, 0.2747, 0.2061], ["H", "4e", 0.3576, 0.5568, 0.4141], ["H", "4e", 0.3761, 0.49, 0.8129], ["H", "4e", 0.4175, 0.1377, 0.601], ["H", "4e", 0.4734, 0.5344, 0.2313], ["O", "4e", 0.4384, 0.5104, 0.6353], ["N", "4e", 0.339, 0.5325, 0.9022], ["N", "4e", 0.3663, 0.7327, 0.4654], ["N", "4e", 0.4294, 0.5376, 0.1512]], "relaxed_in": "r²SCAN+rVV10", "before_relaxation": {"source": "a measured one from the Crystallography Open Database", "space_group": "P2_1/c", "cell": {"a": 15.923, "b": 5.087, "c": 9.609, "beta": 91.74}, "sites": [["C", "4e", 0.0826, 0.04, 0.3174], ["C", "4e", 0.1104, 0.632, 0.9202], ["C", "4e", 0.1402, 0.179, 0.2442], ["C", "4e", 0.1964, 0.662, 0.9489], ["C", "4e", 0.2246, 0.152, 0.2718], ["C", "4e", 0.2533, 0.5197, 0.8743], ["C", "4e", 0.413, 0.7312, 0.5867], ["H", "4e", 0.0224, 0.0402, 0.2727], ["H", "4e", 0.0604, 0.7348, 0.9924], ["H", "4e", 0.1247, 0.1453, 0.6652], ["H", "4e", 0.2109, 0.7153, 0.5321], ["H", "4e", 0.2585, 0.1994, 0.203], ["H", "4e", 0.3572, 0.5385, 0.4256], ["H", "4e", 0.3748, 0.5188, 0.8068], ["H", "4e", 0.4006, 0.1108, 0.6033], ["H", "4e", 0.4646, 0.531, 0.2295], ["O", "4e", 0.4367, 0.5185, 0.6388], ["N", "4e", 0.3413, 0.5359, 0.9003], ["N", "4e", 0.3688, 0.7313, 0.4647], ["N", "4e", 0.4293, 0.5366, 0.1466]]}}, "measured": ["Measured at 296 K: a = 15.923 Å, b = 5.087 Å, c = 9.609 Å and β = 91.74° (Okabe, Acta Crystallographica C, 1993; COD 2001558). The relaxed volume is 7.0% smaller. In the measured cell, the relaxed fractional coordinates put every atom but H within 0.16 Å of its measured place, and every H within 0.44 Å. A measured place of H is often rough, above all where it was found with X-rays, which hardly see H and put it too near the atom that it is bonded to."], "notes_on_the_results": {"notes": ["DFT reaches this structure both by itself and after a learned potential has taken the relaxation's first steps. No distortion of lower symmetry was looked for, except any that an order of spins or orbitals brings, so the crystal may be unstable against one.", "Its volume ends 7% smaller than in the measured structure from which it began. The calculation leaves out thermal and zero-point expansion.", "The strongest bonds, judged by their lengths, form separate C₇H₉ON₃ groups, and the shortest contact between those is H–O at 1.88 Å. Between atoms other than H it is O–N at 2.76 Å.", "No moments survive from a start with parallel spins.", "The band gap is direct, at Γ. The conduction bands are as low at the zone-boundary point k = (0.5, 0, 0), to within 0.01 eV. Here k is in the reciprocal axes of the conventional cell."]}, "run_times": {"relaxation_and_ground_state": ["The learned potential PET-MAD, first guess at the structure, which DFT may not use (80 atoms): 46 s on 4 vCPUs (AMD EPYC).", "r²SCAN+rVV10 single point, 2 runs (80 atoms, spin-polarised): 17 s (12 k-points) and 22 s (16 k-points) on 16 vCPUs (Intel Xeon).", "r²SCAN+rVV10 relaxation, 3 runs (80 atoms): from 32 s (8 k-points, 10 steps) to 64 s (16 k-points, 14 steps) on 16 vCPUs (Intel Xeon), summing to 2.5 min.", "r²SCAN+rVV10 single point with band energies, 2 runs (80 atoms, 16 k-points): 22 s (bands at 10 k-points) and 59 s (bands at 41 k-points) on 16 vCPUs (Intel Xeon).", "Together these used 74 vCPU-minutes."]}}